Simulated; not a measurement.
{"material": "amorphous SiO₂/largely crystalline HfO₂ with an oxide layer of 75% Sc and 25% Be", "family": "dipole layers between amorphous silica and largely crystalline hafnia", "design": {"dopant": "Be", "codopant": "Sc", "share": 75}, "added_cations_1e14_per_cm2": {"Be": 1.81, "Sc": 5.44}, "method": "Learned potentials made this structure. NEP89 quenched the two films, and PET-MAD relaxed them, and then, with every mass set to 25 u, melted the middle of the stack at 5000 K, held it at 3200 K for 4.5 ps, cooled it to 1400 K in 9 ps and then to 100 K, and relaxed it. r²SCAN at 500 eV (PAW, Γ point, dipole correction) then relaxed it for up to 12 steps, towards 0.12 eV/Å. Atoms tagged 0 stayed where the potentials put them, and those tagged 2 moved as one body. The undoped stacks' and crystalline oxides' values were calculated beforehand in the DFT code, with the same PAW files. A threshold shift is the vacuum step of a blank, which is the same stack with a layer of HfO₂, less this stack's.", "check_against_measurements": "This method missed its check: for six elements, differences between mean shifts were 0.32 V off, where 0.25 was allowed and predicting no change gives 0.44. That supports a large change's direction, and not its size. The other quantities are unchecked. No measured shift was compared for Be. Measured with Sc alone, in other stacks: −0.05 V for a whole film of its oxide, with fixed charge taken out (Adachi et al., ECS Transactions 11(4), 157, 2007).", "limits": "There is no silicon channel, gate metal or fixed charge, and the layer was put at the interface by hand. The potentials have no explicit long-range electrostatics. PET-MAD's energies favour large dipoles more than r²SCAN's do, so it probably exaggerates differences between layers. The slab's free faces can set its gap. The melt's height is fixed by an assumed volume for each oxide, which the added thickness mostly repeats.", "note": "This is one small glass. Its step scatters from glass to glass by 0.6 to 1.2 V, depending on the layer, so only the mean of many is a prediction. A state's shares are as the DFT code divides it among the atoms, and another division would give other shares.", "zero_of_the_shifts": "The blank only adds HfO₂ to HfO₂, which should shift nothing, yet its vacuum step lies 0.26 ± 0.05 V from that of the stack with no layer, for an unknown cause. So the zero of these shifts is unsure by about that much, and those from the blank were mostly more negative than the measured ones. This layer's mean shift is negative from the blank and positive from the stack with no layer, so the calculation doesn't show which way it moves a threshold.", "threshold_shift_of_all_cells_V": {"mean": -0.103, "standard_error": 0.061, "cells": 128, "mean_from_the_stack_with_no_layer": 0.162}, "r2SCAN": {"vacuum_step_hafnia_less_silica_eV": -1.646, "slab_gap_eV": 3.904, "highest_filled_state_shares": {"O": 0.95, "Si": 0.02, "Hf": 0.02, "Sc": 0.02, "Be": 0.0}, "lowest_empty_state_shares": {"O": 0.39, "Si": 0.0, "Hf": 0.61, "Sc": 0.0, "Be": 0.0}, "threshold_shift_V": 0.231, "largest_force_left_eV_per_angstrom": 0.192, "dopants": {"Be": {"effective_coordination_number": 3.38, "oxygen_bond_angstrom": 1.621, "share_of_its_oxygens_on_Si": 0.67, "share_of_its_oxygens_on_Hf": 0.0}, "Sc": {"effective_coordination_number": 4.74, "oxygen_bond_angstrom": 2.071, "share_of_its_oxygens_on_Si": 0.42, "share_of_its_oxygens_on_Hf": 0.58}}, "Si_O_Si_bridges": 41, "oxygens_on_one_Si": 14, "O_O_bonds": 0}, "structure_from_the_learned_potentials": {"cell_angstrom": [10.5, 10.5, 28.0], "elements": "O O O O O Si Si O Si Si Si O Si Si O O O Si O Si Si O O Si Si Si O O O O O Si O O O O O O O O Si O O O Si O O O O O O O O Si O O O Si Si O Si Si Si O Si O Si O O O O O Hf O O O Hf O Hf O O O O O O O Hf O O O Hf Hf O O O O Hf O O O O O O Hf Hf O Hf O Hf O O Hf O O Hf Hf O O Hf O Hf O Hf O Hf O Hf O O Hf O Hf O O Hf O O O O O O O Hf Hf Sc O O Sc O O Be Sc Be O Sc O O Sc O Sc O O O", "tags": "1010110000001111001011010011000100110011101000010101110010110100101101102112222212121122122122212121111111122221112221122112111222121212212112111111111111111111111", "positions_angstrom": [[6.213, 7.584, 11.883], [6.463, 9.793, 5.179], [0.6, 5.832, 12.312], [7.145, 3.904, 5.559], [6.484, 3.994, 17.051], [9.37, 0.78, 8.957], [5.062, 9.721, 6.017], [4.737, 3.018, 6.103], [2.286, 0.317, 6.096], [1.471, 7.931, 7.365], [6.609, 5.971, 8.452], [3.157, 4.156, 7.833], [0.33, 8.631, 10.115], [9.794, 5.982, 11.318], [1.247, 8.095, 8.92], [3.133, 0.236, 9.858], [5.326, 6.929, 8.077], [5.747, 4.28, 6.294], [0.847, 2.035, 15.85], [3.699, 2.698, 7.292], [8.981, 2.629, 13.505], [2.409, 2.76, 10.024], [3.79, 0.089, 5.46], [4.831, 5.293, 13.654], [8.681, 3.822, 6.127], [6.807, 9.943, 8.446], [9.995, 9.99, 9.74], [6.122, 10.061, 12.526], [4.597, 8.189, 5.907], [6.177, 4.528, 7.845], [0.676, 4.201, 8.471], [3.752, 1.746, 9.927], [8.748, 3.639, 7.747], [8.982, 10.395, 5.239], [9.503, 4.753, 10.27], [6.805, 5.83, 10.024], [1.889, 9.407, 6.808], [8.011, 6.479, 7.731], [9.782, 2.194, 9.687], [7.738, 0.701, 8.93], [2.168, 4.213, 9.191], [4.516, 2.015, 8.511], [3.794, 4.757, 16.857], [9.978, 0.842, 7.456], [9.97, 1.032, 5.84], [5.452, 10.163, 7.556], [8.366, 7.775, 5.416], [5.9, 1.388, 14.306], [2.732, 6.909, 7.113], [9.849, 7.426, 10.556], [0.962, 0.732, 5.232], [2.18, 0.57, 12.187], [4.737, 2.046, 11.157], [2.72, 9.916, 11.223], [9.45, 2.54, 5.48], [2.49, 1.681, 6.97], [4.046, 8.983, 11.438], [7.912, 9.303, 5.758], [5.663, 9.018, 11.355], [6.309, 9.28, 9.871], [9.066, 6.73, 6.471], [6.86, 6.144, 11.592], [4.341, 6.862, 6.768], [4.889, 5.607, 5.863], [5.483, 10.305, 14.024], [9.337, 5.275, 5.789], [9.749, 3.714, 9.042], [7.723, 2.769, 12.525], [0.046, 7.358, 6.801], [2.343, 5.287, 10.373], [8.374, 6.074, 12.152], [7.828, 9.237, 7.391], [9.525, 9.357, 21.281], [9.47, 6.171, 14.824], [1.453, 8.896, 11.231], [0.137, 0.607, 21.002], [6.856, 7.607, 22.372], [5.705, 2.357, 22.812], [4.265, 2.355, 21.292], [2.897, 9.349, 22.754], [6.86, 9.308, 18.637], [0.452, 5.858, 22.818], [3.896, 10.214, 14.12], [5.705, 5.86, 22.812], [4.192, 9.365, 19.197], [8.934, 2.4, 19.037], [6.857, 4.108, 22.378], [2.895, 5.852, 22.766], [3.778, 10.406, 16.92], [0.138, 4.106, 21.005], [9.522, 2.358, 21.284], [7.982, 7.539, 18.616], [2.86, 0.606, 20.807], [5.385, 4.105, 20.996], [2.896, 2.348, 22.77], [1.682, 9.543, 18.748], [9.523, 5.858, 21.28], [4.155, 2.359, 19.145], [0.453, 2.355, 22.821], [1.363, 7.319, 17.501], [9.573, 0.564, 17.246], [1.61, 2.037, 18.655], [1.183, 5.095, 15.068], [5.699, 2.4, 16.087], [5.488, 9.309, 17.111], [9.198, 5.881, 19.169], [9.879, 0.564, 15.106], [5.386, 7.604, 20.986], [4.268, 5.853, 21.291], [2.862, 7.593, 20.806], [8.144, 2.361, 22.75], [3.054, 0.625, 18.684], [6.519, 1.004, 17.336], [4.912, 3.765, 14.297], [1.605, 7.603, 22.391], [1.603, 4.102, 22.397], [8.113, 4.107, 20.793], [8.985, 9.371, 14.904], [5.447, 5.913, 16.91], [8.113, 0.611, 20.792], [6.854, 0.608, 22.375], [3.719, 5.846, 19.19], [0.272, 9.092, 17.43], [8.144, 9.358, 22.742], [2.988, 3.999, 18.596], [1.233, 4.372, 17.767], [8.076, 0.47, 18.624], [2.86, 4.095, 20.813], [0.454, 9.355, 22.819], [4.27, 9.354, 21.284], [1.067, 9.955, 15.784], [1.605, 0.603, 22.393], [9.35, 7.616, 17.065], [0.141, 7.608, 20.997], [7.974, 4.334, 18.613], [5.705, 9.357, 22.805], [8.145, 5.861, 22.744], [9.346, 9.303, 19.11], [8.115, 7.605, 20.79], [2.408, 2.468, 13.858], [6.654, 5.92, 18.691], [5.383, 0.607, 20.99], [0.074, 2.665, 17.517], [2.927, 7.732, 18.684], [0.103, 5.814, 16.59], [3.742, 2.292, 16.253], [5.427, 6.211, 14.846], [8.24, 7.636, 15.225], [5.9, 5.07, 12.389], [4.326, 7.624, 17.232], [0.014, 5.23, 13.96], [2.679, 0.752, 15.242], [2.186, 5.619, 11.899], [9.278, 4.23, 17.125], [2.719, 3.896, 15.163], [10.087, 3.787, 13.333], [6.858, 7.512, 16.785], [1.227, 2.208, 12.397], [6.142, 9.413, 15.205], [5.808, 2.686, 12.648], [8.539, 2.158, 15.02], [10.013, 1.304, 13.162], [3.322, 5.472, 13.073]]}, "structure_after_r2SCAN": {"cell_angstrom": [10.5, 10.5, 28.0], "elements": "O O O O O Si Si O Si Si Si O Si Si O O O Si O Si Si O O Si Si Si O O O O O Si O O O O O O O O Si O O O Si O O O O O O O O Si O O O Si Si O Si Si Si O Si O Si O O O O O Hf O O O Hf O Hf O O O O O O O Hf O O O Hf Hf O O O O Hf O O O O O O Hf Hf O Hf O Hf O O Hf O O Hf Hf O O Hf O Hf O Hf O Hf O Hf O O Hf O Hf O O Hf O O O O O O O Hf Hf Sc O O Sc O O Be Sc Be O Sc O O Sc O Sc O O O", "tags": "1010110000001111001011010011000100110011101000010101110010110100101101102112222212121122122122212121111111122221112221122112111222121212212112111111111111111111111", "positions_angstrom": [[6.138, 7.566, 11.878], [6.463, 9.793, 5.179], [0.559, 5.905, 12.114], [7.145, 3.904, 5.559], [6.583, 3.9, 16.725], [9.372, 0.808, 8.96], [5.062, 9.721, 6.017], [4.737, 3.018, 6.103], [2.286, 0.317, 6.096], [1.471, 7.931, 7.365], [6.609, 5.971, 8.452], [3.157, 4.156, 7.833], [0.334, 8.672, 10.09], [9.728, 6.074, 11.182], [1.269, 8.126, 8.917], [2.895, 0.351, 10.004], [5.326, 6.929, 8.077], [5.747, 4.28, 6.294], [0.934, 1.928, 15.174], [3.699, 2.698, 7.292], [9.066, 2.538, 13.051], [2.412, 2.829, 10.03], [3.79, 0.089, 5.46], [4.785, 5.235, 13.504], [8.681, 3.822, 6.127], [6.807, 9.943, 8.446], [10.048, 10.054, 9.738], [6.312, 10.12, 12.266], [4.597, 8.189, 5.907], [6.177, 4.528, 7.845], [0.676, 4.201, 8.471], [3.717, 1.758, 9.919], [8.748, 3.639, 7.747], [8.982, 10.395, 5.239], [9.417, 4.835, 10.166], [6.802, 5.84, 10.002], [1.889, 9.407, 6.808], [8.011, 6.479, 7.731], [9.798, 2.228, 9.68], [7.737, 0.7, 8.947], [2.168, 4.266, 9.157], [4.516, 2.015, 8.511], [4.056, 4.371, 16.406], [9.978, 0.842, 7.456], [9.97, 1.032, 5.84], [5.452, 10.163, 7.556], [8.366, 7.775, 5.416], [5.896, 1.41, 14.17], [2.732, 6.909, 7.113], [9.765, 7.511, 10.43], [0.962, 0.732, 5.232], [2.107, 0.373, 12.472], [4.727, 1.962, 11.121], [2.686, 9.88, 11.327], [9.45, 2.54, 5.48], [2.49, 1.681, 6.97], [4.07, 9.022, 11.279], [7.912, 9.303, 5.758], [5.686, 9.003, 11.261], [6.348, 9.157, 9.786], [9.066, 6.73, 6.471], [6.814, 6.146, 11.556], [4.341, 6.862, 6.768], [4.889, 5.607, 5.863], [5.702, 10.314, 13.776], [9.337, 5.275, 5.789], [9.738, 3.737, 9.025], [7.755, 2.81, 12.187], [0.046, 7.358, 6.801], [2.368, 5.385, 10.265], [8.341, 6.169, 12.079], [7.828, 9.237, 7.391], [9.663, 9.281, 20.694], [9.407, 5.984, 14.454], [1.432, 8.847, 11.253], [0.276, 0.531, 20.414], [6.995, 7.53, 21.785], [5.843, 2.28, 22.224], [4.404, 2.279, 20.704], [3.035, 9.272, 22.166], [7.001, 9.228, 18.172], [0.591, 5.781, 22.23], [4.149, 10.013, 13.742], [5.844, 5.784, 22.224], [4.305, 9.324, 18.618], [9.078, 2.293, 18.475], [6.995, 4.031, 21.79], [3.034, 5.775, 22.178], [3.917, 10.254, 16.332], [0.277, 4.029, 20.417], [9.66, 2.281, 20.696], [8.125, 7.471, 18.082], [2.998, 0.529, 20.219], [5.524, 4.029, 20.408], [3.035, 2.271, 22.183], [1.81, 9.495, 18.148], [9.662, 5.781, 20.693], [4.291, 2.28, 18.549], [0.592, 2.278, 22.234], [1.403, 7.214, 17.044], [9.633, 0.414, 16.611], [1.63, 1.967, 18.142], [1.196, 5.121, 14.615], [5.421, 2.448, 15.921], [5.592, 9.194, 16.695], [9.401, 5.804, 18.547], [9.975, 0.337, 14.422], [5.525, 7.527, 20.398], [4.406, 5.777, 20.703], [3.001, 7.517, 20.218], [8.282, 2.284, 22.162], [3.136, 0.587, 18.003], [6.514, 0.996, 16.98], [4.865, 3.683, 14.099], [1.743, 7.526, 21.803], [1.742, 4.026, 21.81], [8.251, 4.031, 20.205], [9.105, 9.155, 14.138], [5.492, 5.825, 16.71], [8.251, 0.535, 20.205], [6.992, 0.531, 21.787], [3.896, 5.748, 18.539], [0.352, 9.019, 16.888], [8.282, 9.281, 22.154], [3.012, 3.827, 18.069], [1.399, 4.173, 16.984], [8.153, 0.415, 18.046], [2.999, 4.018, 20.226], [0.592, 9.278, 22.231], [4.408, 9.277, 20.696], [1.151, 9.832, 15.234], [1.744, 0.527, 21.805], [9.413, 7.615, 16.478], [0.279, 7.531, 20.409], [8.118, 4.226, 18.076], [5.844, 9.281, 22.217], [8.283, 5.784, 22.157], [9.49, 9.23, 18.556], [8.253, 7.528, 20.202], [2.572, 2.626, 13.307], [6.825, 5.845, 18.333], [5.522, 0.531, 20.402], [0.126, 2.48, 16.864], [2.99, 7.693, 18.127], [0.096, 5.741, 16.141], [3.429, 2.057, 16.029], [5.489, 6.116, 14.641], [8.23, 7.528, 14.705], [5.896, 4.996, 12.264], [4.366, 7.548, 16.71], [0.026, 5.17, 13.571], [2.726, 0.577, 14.565], [2.188, 5.702, 11.783], [9.387, 4.069, 16.575], [2.511, 3.721, 14.91], [10.232, 3.662, 12.898], [6.912, 7.385, 16.387], [1.265, 2.233, 12.035], [6.443, 9.393, 14.873], [5.862, 2.712, 12.504], [8.734, 1.978, 14.548], [10.003, 1.219, 12.545], [3.34, 5.544, 12.876]]}, "run_times": ["melt and quench of 2 cells with the learned potential PET-MAD, 64 runs (163 atoms): 2,626 to 5,977 s each on 4 vCPUs (AMD EPYC, Intel Xeon).", "r²SCAN relaxation, 128 runs (163 atoms): 97 to 1,027 s each on 16 vCPUs (AMD EPYC, Intel Xeon).", "HSE06 single point, 4 runs (163 atoms): 608 to 987 s each on 16 vCPUs (AMD EPYC, Intel Xeon)."]}